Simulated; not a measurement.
{"layers_of": "I", "formula": "I", "series": "Only the coverage changes.", "face": "IrAl(110)", "about": "Part of a network of reactions for the thermal atomic layer deposition of IrAl on itself. The slab was cut from the crystal at rev-vdW-DF2's lattice (a = 3.006 Å), and is 6.5 Å thick, with its lowest 50% of atoms held and Al and Ir outermost. In rev-vdW-DF2 it had the lowest surface energy, by only 1 to 3%, of 8 endings of 5 low-index faces that aren't polar, each in its smallest cell, at chemical potentials midway between those of the film's equilibria with its two neighbouring solids. In rev-vdW-DF2's tests of this slab with Cl, CO and an adatom, a finer k-mesh than the energies' moved an energy of adsorption by up to 0.04 eV (2.2%), a wider cell (where the site was the same) by 0.02 eV (1.0%), and more held layers by 0.08 eV (4.1%), where the percentages are of those energies' mean size.", "method": "Plane-wave PAW DFT in our DFT code. rev-vdW-DF2 made the structures and vibrations, from starts that learned potentials proposed, and r²SCAN+rVV10, optB88-vdW and RPBE are single points on those structures. optB88-vdW is close kin to rev-vdW-DF2, so their agreement shows little. RPBE has no dispersion, so it binds large fragments too weakly, to the slab and to each other. A star marks what is adsorbed. Energies are electronic, with no zero-point energy unless they say so. PET-MAD ran with D3 dispersion. The slab is Al32Ir32, with its lowest 32 atoms held, in a cell of 1.02 nm² by 22.5 Å, with a dipole correction. Its k-mesh is 2×2 shifted for structures and 3×3 for energies, which are extrapolated from a Gaussian smearing of 0.2 eV. Each energy had a search for lower electronic states. rev-vdW-DF2's also tested for a magnet, and the other methods have spin only where it found one. Each layer is the lowest that was found with every copy whole and touching the slab, and with no atom of the slab over about 1.8 Å from its site. It has to repeat with the cell, so an order that doesn't fit is missed. Copies may not come within bonding distance, of about 1.25 single bonds, except by metal, Si or B atoms, or as bare P. Nothing here tests a layer against breaking up, or against a compound of the film.", "known_errors": ["Against 9 binding energies of H, O and small molecules on Ru, Rh and Ir, derived from measurements, the mean absolute error was 0.33 eV (29% of the mean size) in rev-vdW-DF2, 0.49 (43%) in r²SCAN+rVV10, 0.33 (29%) in optB88-vdW and 0.29 (25%) in RPBE. In rev-vdW-DF2, all of them were too strong. RPBE's error is mostly that of NH₃ and two alkanes, which it binds too weakly or not at all. In rev-vdW-DF2, 7 differences between them of over 0.2 eV (0.61 on average) were 25% off, and 100% had the right sign. So rev-vdW-DF2 missed our pass mark (0.2 eV and 25%, with differences under 50% off and 85% right in sign). Trends between faces are barely tested. No measured case had a halogen, a precursor or a large ligand, or was on Mo or a compound.", "Against the 7 densest layers seen in vacuum on Ru and Rh, the mean absolute error was 0.10 of a layer (17% of the mean size) in rev-vdW-DF2, 0.14 (23%) in r²SCAN+rVV10, 0.10 (17%) in optB88-vdW and 0.08 (14%) in RPBE. Ours end where one more molecule binds by under 30 kT, partly at assumed temperatures, and Cl's and Br's were 56% and 31% too dense in rev-vdW-DF2, though slow sticking may limit the measured ones. Against 2 measured falls of binding with coverage on Ru, the mean absolute error was 0.18 eV (41% of the mean size) in rev-vdW-DF2, 0.15 (34%) in r²SCAN+rVV10, 0.18 (40%) in optB88-vdW and 0.07 (16%) in RPBE. So rev-vdW-DF2 met our pass mark (20% in the layers, and 0.2 eV and 50% in the falls). No measured case was of a large ligand, or on Mo or a compound.", "For 42 random fragments and faces, a search twice as long from another seed differed by 0.010 eV a copy on average over 216 counts (4% of their mean change with coverage), and 0.24 at worst, where no atom of the slab had moved by over 0.8 Å. Where one had, it was 0.037 eV a copy on average over 69 counts (11% of their mean change with coverage), and 0.23 at worst.", "In 54 random cases with no spin in the narrower cells, VASP's r²SCAN+rVV10 gave the changes in a copy's mean energy with coverage within 0.011 eV of this program's on average (2.4% of their mean size), and 0.05 eV at worst."], "search": "At each count the learned potential PET-MAD began 64 to 96 relaxations, of ordered and random arrangements and of changes to the lowest. Another learned potential also ranked the lowest, with short anneals. DFT relaxed up to 4 of each count, and a lower one may exist.", "reaction": "½ I2(g) → I*", "how_to_read": "A further copy's energy is the mean for those added since the row before. Structures have z from the clean slab's highest atom. Only the last listed copy vibrates, with everything else still, and it needn't be a typical one.", "clean_face_in_rev-vdW-DF2": {"sides_Å": [[10.41, 0.0], [-3.47, 9.82]], "repeats_of_its_smallest_cell": 8, "work_function_eV": 5.22, "highest_atoms_Å": "Al 6.94 6.14 -2.25; Al 1.74 6.14 -2.25; Al 5.21 3.68 -2.25; Al 8.68 1.23 -2.25; Al 0.00 3.68 -2.25; Al 3.47 1.23 -2.25; Al 3.47 8.59 -2.25; Al -1.74 8.59 -2.25; Ir 4.34 6.14 -2.33; Ir -0.87 6.14 -2.33; Ir 2.60 3.68 -2.33; Ir 6.08 1.23 -2.33; Ir 7.81 3.68 -2.33; Ir 0.87 1.23 -2.33; Ir 0.87 8.59 -2.33; Ir 6.08 8.59 -2.33; Al 5.21 7.36 0.00; Al 0.00 7.36 0.00; Al 3.47 4.91 0.00; Al 6.94 2.45 0.00; Al -1.73 4.91 0.00; Al 1.74 2.45 0.00; Al 5.21 0.00 0.00; Al 0.00 0.00 0.00; Ir 6.08 4.91 -0.25; Ir 0.87 4.91 -0.25; Ir 4.34 2.45 -0.24; Ir 7.81 0.00 -0.24; Ir -0.87 2.45 -0.24; Ir 2.60 0.00 -0.24; Ir 2.60 7.36 -0.25; Ir -2.60 7.36 -0.25"}, "layers": [{"copies": 1, "per_nm²": 1.0, "each_further_copy_eV": {"rev-vdW-DF2": -1.81, "r²SCAN+rVV10": -2.04, "optB88-vdW": -1.74, "RPBE": -1.33, "range": "0.71 eV, 41% of their mean size (0.30 eV without RPBE)", "signs": "agree"}, "in_rev-vdW-DF2": {"copies_by_their_bonds": {"I to 1 Al and 2 Ir": 1}, "bonds_to_the_slab_Å": {"I–Al": "2.94", "I–Ir": "2.81"}, "mean_bader_charge_e": -0.21, "work_function_eV": 4.98, "largest_move_of_a_slab_atom_Å": 0.13, "the_last_copy's_wavenumbers_cm-1": "36 61 117", "structure_Å": "I 1.48 6.32 2.18"}}, {"copies": 2, "per_nm²": 2.0, "each_further_copy_eV": {"rev-vdW-DF2": -1.94, "r²SCAN+rVV10": -2.19, "optB88-vdW": -1.88, "RPBE": -1.46, "range": "0.73 eV, 39% of their mean size (0.31 eV without RPBE)", "signs": "agree"}, "mean_of_all_copies_eV": {"rev-vdW-DF2": -1.87, "r²SCAN+rVV10": -2.11, "optB88-vdW": -1.81, "RPBE": -1.4}, "in_rev-vdW-DF2": {"copies_by_their_bonds": {"I to 1 Al and 2 Ir": 2}, "bonds_to_the_slab_Å": {"I–Al": "2.92", "I–Ir": "2.82"}, "to_the_nearest_other_copy_Å": "6.01", "mean_bader_charge_e": -0.24, "work_function_eV": 4.85, "largest_move_of_a_slab_atom_Å": 0.15, "the_last_copy's_wavenumbers_cm-1": "40 59 115", "structure_Å": "I 8.40 1.42 2.19; I 1.45 6.34 2.19"}}, {"copies": 3, "per_nm²": 2.9, "each_further_copy_eV": {"rev-vdW-DF2": -1.87, "r²SCAN+rVV10": -2.13, "optB88-vdW": -1.81, "RPBE": -1.33, "range": "0.80 eV, 45% of their mean size (0.32 eV without RPBE)", "signs": "agree"}, "mean_of_all_copies_eV": {"rev-vdW-DF2": -1.87, "r²SCAN+rVV10": -2.12, "optB88-vdW": -1.81, "RPBE": -1.38}, "in_rev-vdW-DF2": {"copies_by_their_bonds": {"I to 1 Al and 2 Ir": 3}, "bonds_to_the_slab_Å": {"I–Al": "2.91 to 2.92", "I–Ir": "2.81 to 2.83"}, "to_the_nearest_other_copy_Å": "4.50", "mean_bader_charge_e": -0.24, "work_function_eV": 4.66, "largest_move_of_a_slab_atom_Å": 0.18, "the_last_copy's_wavenumbers_cm-1": "39 59 115", "structure_Å": "I 1.42 6.39 2.18; I 3.85 0.96 2.16; I 8.33 1.44 2.18"}}, {"copies": 4, "per_nm²": 3.9, "each_further_copy_eV": {"rev-vdW-DF2": -2.01, "r²SCAN+rVV10": -2.29, "optB88-vdW": -1.95, "RPBE": -1.52, "range": "0.77 eV, 40% of their mean size (0.34 eV without RPBE)", "signs": "agree"}, "mean_of_all_copies_eV": {"rev-vdW-DF2": -1.9, "r²SCAN+rVV10": -2.16, "optB88-vdW": -1.85, "RPBE": -1.41}, "in_rev-vdW-DF2": {"copies_by_their_bonds": {"I to 1 Al and 2 Ir": 4}, "bonds_to_the_slab_Å": {"I–Al": "2.91", "I–Ir": "2.82 to 2.83"}, "to_the_nearest_other_copy_Å": "5.21", "mean_bader_charge_e": -0.25, "work_function_eV": 4.55, "largest_move_of_a_slab_atom_Å": 0.19, "the_last_copy's_wavenumbers_cm-1": "41 57 115", "structure_Å": "I 7.22 5.94 2.19; I 2.02 5.94 2.19; I 3.75 1.03 2.19; I 8.96 1.03 2.19"}}, {"copies": 5, "per_nm²": 4.9, "each_further_copy_eV": {"rev-vdW-DF2": -1.11, "r²SCAN+rVV10": -1.19, "optB88-vdW": -1.15, "RPBE": -0.44, "range": "0.75 eV, 77% of their mean size (0.08 eV without RPBE)", "signs": "agree"}, "mean_of_all_copies_eV": {"rev-vdW-DF2": -1.75, "r²SCAN+rVV10": -1.97, "optB88-vdW": -1.71, "RPBE": -1.22}, "in_rev-vdW-DF2": {"copies_by_their_bonds": {"I to 1 Al and 2 Ir": 3, "I to 1 Al and 1 Ir": 2}, "bonds_to_the_slab_Å": {"I–Al": "2.82 to 2.88", "I–Ir": "2.76 to 2.85"}, "to_the_nearest_other_copy_Å": "3.94 to 4.28", "mean_bader_charge_e": -0.3, "work_function_eV": 4.8, "largest_move_of_a_slab_atom_Å": 0.2, "the_last_copy_is_bonded": "I to 1 Al and 2 Ir", "the_last_copy's_wavenumbers_cm-1": "55 57 115", "structure_Å": "I 8.38 8.80 2.16; I 8.37 1.44 2.13; I 2.23 8.20 2.38; I -0.04 4.98 2.38; I 4.87 3.92 2.18"}}, {"copies": 6, "per_nm²": 5.9, "each_further_copy_eV": {"rev-vdW-DF2": -1.24, "r²SCAN+rVV10": -1.3, "optB88-vdW": -1.27, "RPBE": -0.55, "range": "0.75 eV, 69% of their mean size (0.06 eV without RPBE)", "signs": "agree"}, "mean_of_all_copies_eV": {"rev-vdW-DF2": -1.66, "r²SCAN+rVV10": -1.86, "optB88-vdW": -1.63, "RPBE": -1.11}, "in_rev-vdW-DF2": {"copies_by_their_bonds": {"I to 1 Al and 1 Ir": 4, "I to 1 Al and 2 Ir": 2}, "bonds_to_the_slab_Å": {"I–Al": "2.78 to 2.87", "I–Ir": "2.76 to 2.85"}, "to_the_nearest_other_copy_Å": "3.92 to 4.08", "mean_bader_charge_e": -0.33, "work_function_eV": 4.98, "largest_move_of_a_slab_atom_Å": 0.21, "the_last_copy_is_bonded": "I to 1 Al and 1 Ir", "the_last_copy's_wavenumbers_cm-1": "53 64 117", "structure_Å": "I 6.86 7.48 2.35; I 8.37 1.45 2.11; I 2.23 8.20 2.37; I -0.05 4.99 2.37; I 4.87 3.92 2.13; I 2.18 0.86 2.35"}}, {"copies": 7, "per_nm²": 6.8, "each_further_copy_eV": {"rev-vdW-DF2": -0.33, "r²SCAN+rVV10": -0.33, "optB88-vdW": -0.29, "RPBE": 0.49, "range": "0.82 eV, 228% of their mean size (0.04 eV without RPBE)", "signs": "differ, but only by RPBE's"}, "mean_of_all_copies_eV": {"rev-vdW-DF2": -1.47, "r²SCAN+rVV10": -1.64, "optB88-vdW": -1.44, "RPBE": -0.88}, "in_rev-vdW-DF2": {"copies_by_their_bonds": {"I to 2 Al and 1 Ir": 3, "I to 1 Al and 1 Ir": 2, "I to 1 Al and 2 Ir": 1, "I to 1 Ir": 1}, "bonds_to_the_slab_Å": {"I–Al": "2.77 to 3.10", "I–Ir": "2.70 to 2.84"}, "to_the_nearest_other_copy_Å": "3.58 to 3.91", "mean_bader_charge_e": -0.33, "work_function_eV": 4.98, "largest_move_of_a_slab_atom_Å": 0.12, "the_last_copy_is_bonded": "I to 2 Al and 1 Ir", "the_last_copy's_wavenumbers_cm-1": "79 82 117", "structure_Å": "I 1.94 4.34 2.23; I 1.69 0.18 2.36; I 5.05 2.24 2.42; I 6.57 6.33 2.12; I 8.92 3.29 2.27; I 4.68 9.60 2.47; I 1.53 7.91 2.23"}}, {"copies": 8, "per_nm²": 7.8, "each_further_copy_eV": {"rev-vdW-DF2": -0.23, "r²SCAN+rVV10": -0.22, "optB88-vdW": -0.18, "RPBE": 0.6, "range": "0.83 eV, 270% of their mean size (0.05 eV without RPBE)", "signs": "differ, but only by RPBE's"}, "mean_of_all_copies_eV": {"rev-vdW-DF2": -1.32, "r²SCAN+rVV10": -1.46, "optB88-vdW": -1.28, "RPBE": -0.69}, "in_rev-vdW-DF2": {"copies_by_their_bonds": {"I to 2 Al and 1 Ir": 8}, "bonds_to_the_slab_Å": {"I–Al": "2.84 to 3.15", "I–Ir": "2.74 to 2.77"}, "to_the_nearest_other_copy_Å": "3.54", "mean_bader_charge_e": -0.34, "work_function_eV": 4.95, "largest_move_of_a_slab_atom_Å": 0.1, "the_last_copy's_wavenumbers_cm-1": "78 95 116", "structure_Å": "I 1.68 8.02 2.21; I 4.94 9.40 2.40; I 1.46 4.49 2.40; I -2.01 6.94 2.40; I 4.93 2.03 2.40; I 1.68 0.65 2.21; I 8.62 3.11 2.21; I 5.15 5.56 2.22"}}, {"copies": 9, "per_nm²": 8.8, "each_further_copy_eV": {"rev-vdW-DF2": 1.26, "r²SCAN+rVV10": 1.54, "optB88-vdW": 1.21, "RPBE": 1.89, "range": "0.68 eV, 46% of their mean size (0.33 eV without RPBE)", "signs": "agree"}, "mean_of_all_copies_eV": {"rev-vdW-DF2": -1.03, "r²SCAN+rVV10": -1.13, "optB88-vdW": -1.01, "RPBE": -0.4}, "in_rev-vdW-DF2": {"copies_by_their_bonds": {"I to 2 Al and 1 Ir": 4, "I to 1 Ir": 2, "I to 1 Al": 2, "I to 2 Al and 2 Ir": 1}, "bonds_to_the_slab_Å": {"I–Al": "2.75 to 3.14", "I–Ir": "2.65 to 2.78"}, "to_the_nearest_other_copy_Å": "3.35 to 3.58", "mean_bader_charge_e": -0.28, "work_function_eV": 5.1, "largest_move_of_a_slab_atom_Å": 0.48, "the_last_copy_is_bonded": "I to 1 Al", "the_last_copy's_wavenumbers_cm-1": "58 69 85", "structure_Å": "I 2.97 7.87 2.45; I 7.17 4.48 2.20; I 5.11 1.56 2.20; I 6.71 7.79 2.20; I 1.83 0.90 2.20; I -0.35 7.61 3.33; I 8.68 1.23 2.08; I 0.50 4.41 2.45; I 3.82 4.66 3.33"}}], "denser_layers": "The search stopped once further copies bound over 3.5 eV more weakly than a lone one on PET-MAD. The last rows may lie past any real saturation.", "whether_the_methods_agree_on_further_copies": {"margin_eV": 0.05, "on_each_member's_sign": {"agree": 7, "disagree": 2}, "on_each_pair's_order": {"agree": 35, "disagree": 0, "too_close_to_tell": 1}}, "run_times": ["a search for a fragment's layers with the learned potential PET-MAD (74 atoms): 1,020 s on 16 vCPUs (AMD EPYC).", "anneals by molecular dynamics, and relaxations with a learned potential, and not DFT, 9 runs (65 to 73 atoms): 79 to 159 s each on one shared H100.", "relaxations with a learned potential, and not DFT, 9 runs (65 to 73 atoms): 1 to 2 s each on one shared H100.", "rev-vdW-DF2 relaxation of a slab in our DFT code, 33 runs (64 to 73 atoms): 18 to 173 s each on 16 vCPUs (AMD EPYC, Intel Xeon).", "rev-vdW-DF2 single point on a slab in our DFT code, with a search for lower electronic states, 11 runs (64 to 73 atoms): 18 to 302 s each on 16 vCPUs (AMD EPYC).", "r²SCAN+rVV10 single point on a slab in our DFT code, with a search for lower electronic states, 10 runs (64 to 73 atoms): 67 to 155 s each on 16 vCPUs (AMD EPYC).", "optB88-vdW single point on a slab in our DFT code, with a search for lower electronic states, 10 runs (64 to 73 atoms): 24 to 58 s each on 16 vCPUs (AMD EPYC, Intel Xeon).", "RPBE single point on a slab in our DFT code, with a search for lower electronic states, 10 runs (64 to 73 atoms): 18 to 38 s each on 16 vCPUs (AMD EPYC).", "rev-vdW-DF2 force constants of an adsorbate by finite differences in our DFT code, 9 runs (65 to 73 atoms): 70 to 95 s each on 16 vCPUs (AMD EPYC)."]}